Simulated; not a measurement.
{"formula": "TlHP2O7", "space_group": "P2_1/c", "property": "electric field gradients and quadrupole couplings", "method": {"name": "r²SCAN", "program": "dft", "known_error": "In our tests on 74 crystals, 83 quadrupole couplings of various elements lay typically 10% from the measured ones, and within 25% four times in five, though small ones can be far off."}, "notes": ["The gradients are for atoms at rest. Vzz is the tensor's principal value of largest size. A coupling is the size of eQVzz/h, for the isotope's tabulated quadrupole moment Q (Stone, IAEA, INDC(NDS)-0833, 2021). A site's number counts its element's sites in the structure's order.", "Spin–orbit coupling is left out, which can move the gradients at and beside Tl. In our tests it moved some heavy elements' by next to nothing, and Bi's in Bi₂Se₃ by over half.", "We haven't compared a gradient at Tl with measurement, so the known error doesn't cover it.", "Our tests had no ²H. Where water or a CH₃, NH₃ or NH₄ group turns, a measured coupling is an average, and can be far smaller.", "The remaining notes are on the crystal's structure and ground state.", "The gap in r²SCAN is typically 20 to 30% too narrow, by our tests."], "caution": "Some of these results are doubtful; see the notes after them.", "structure": {"cell": {"a": 7.278, "b": 9.026, "c": 9.928, "beta": 119.35}, "sites": [["Tl", "4e", 0.0246, 0.2074, -0.0011], ["H", "4e", 0.444, 0.5558, 0.7892], ["P", "4e", 0.0606, 0.0067, 0.7358], ["P", "4e", 0.442, 0.6415, 0.2675], ["O", "4e", -0.0031, 0.5067, 0.3631], ["O", "4e", 0.0606, 0.1709, 0.7036], ["O", "4e", 0.0708, 0.0855, 0.4049], ["O", "4e", 0.2992, 0.5528, 0.3208], ["O", "4e", 0.3221, 0.7235, 0.6735], ["O", "4e", 0.3641, 0.1808, 0.0845], ["O", "4e", 0.4833, 0.5368, 0.1609]], "relaxed_in": "r²SCAN", "starting_structure": "a measured one from the Crystallography Open Database"}, "values": {"sites": {"Tl": {"Vzz_1e21_V_per_m2": 7.48, "asymmetry": 0.19}, "H": {"Vzz_1e21_V_per_m2": 3.42, "asymmetry": 0.09, "isotope": "2H", "quadrupole_coupling_size_MHz": 0.236, "highest_NQR_line_MHz": 0.182}, "P1": {"Vzz_1e21_V_per_m2": 5.13, "asymmetry": 0.54}, "P2": {"Vzz_1e21_V_per_m2": 4.94, "asymmetry": 0.53}, "O1": {"Vzz_1e21_V_per_m2": -9.2, "asymmetry": 0.91, "Vzz_axis": "at 87° to its shortest bond (to P)", "isotope": "17O", "quadrupole_coupling_size_MHz": 5.7, "highest_NQR_line_MHz": 1.53}, "O2": {"Vzz_1e21_V_per_m2": 9.94, "asymmetry": 0.39, "Vzz_axis": "at 17° to its shortest bond (to P)", "isotope": "17O", "quadrupole_coupling_size_MHz": 6.16, "highest_NQR_line_MHz": 1.8}, "O3": {"Vzz_1e21_V_per_m2": 10.2, "asymmetry": 0.44, "Vzz_axis": "at 17° to its shortest bond (to P)", "isotope": "17O", "quadrupole_coupling_size_MHz": 6.29, "highest_NQR_line_MHz": 1.82}, "O4": {"Vzz_1e21_V_per_m2": 13.7, "asymmetry": 0.32, "Vzz_axis": "at 22° to its shortest bond (to P)", "isotope": "17O", "quadrupole_coupling_size_MHz": 8.46, "highest_NQR_line_MHz": 2.49}, "O5": {"Vzz_1e21_V_per_m2": 9.36, "asymmetry": 0.67, "Vzz_axis": "at 15° to its shortest bond (to P)", "isotope": "17O", "quadrupole_coupling_size_MHz": 5.79, "highest_NQR_line_MHz": 1.62}, "O6": {"Vzz_1e21_V_per_m2": 10.2, "asymmetry": 0.29, "Vzz_axis": "at 16° to its shortest bond (to P)", "isotope": "17O", "quadrupole_coupling_size_MHz": 6.3, "highest_NQR_line_MHz": 1.86}, "O7": {"Vzz_1e21_V_per_m2": 12.8, "asymmetry": 0.76, "Vzz_axis": "at 30° to the line to its nearest atom, an H", "isotope": "17O", "quadrupole_coupling_size_MHz": 7.95, "highest_NQR_line_MHz": 2.19}}}, "ground_state": {"method": "r²SCAN", "program": "dft", "energy_above_hull_meV_per_atom": 0, "magnetic_order": "none"}, "notes_on_the_results": {"notes": ["By Löwdin's projections, O4's p orbital along the axis of Vzz holds 1.48 electrons, and the two across it 1.81 each on average; O6's p orbital along the axis of Vzz holds 1.52 electrons, and the two across it 1.77 each on average; O7's p orbital along the axis of Vzz holds 1.44 electrons, and the two across it 1.80 each on average. These counts move charge from anions to cations, so they compare only between sites with like neighbours, and to about 0.03 electron. In our tests such counts followed large changes of a gradient, but not always those of about 10%.", "Where the asymmetry is near 1, Vzz's sign and axis say little."]}, "run_times": {"this_property": ["r²SCAN single point with electric field gradients (44 atoms, 72 k-points): 22 s on 16 vCPUs (Intel Xeon).", "r²SCAN single point (44 atoms, 72 k-points): 25 s on 16 vCPUs (AMD EPYC).", "Together these used 13 vCPU-minutes."]}}